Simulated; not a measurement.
{"formula": "YHfCo2Zn", "space_group": "Imm2", "property": "orbital make-up of the electronic states", "method": {"name": "r²SCAN, with Löwdin's projections of the states", "program": "our DFT code", "known_error": "In our tests on 61 crystals, our DFT code and VASP agreed within 0.05 eV on a centre and 1 point on a share nine times in ten, but another choice of orbitals often changes a share by 10 to 60% of itself, and typically moves a centre by 0.1 eV, or by 0.3 for an early metal's d and 0.7 for a metal's p."}, "notes": ["Our DFT code projects the states on free atoms' orbitals, made orthogonal by Löwdin's method, and our own script averages over energy, so counts and shares are approximate.", "A shell's centre is the mean energy of the middle 80% of its filled states, over all its element's atoms, and its marks are the means around their 10% and 90% points. Its count includes its share of the bonds, so a formally empty shell has one too.", "In our tests against measurement (in arXiv:1505.05245 and arXiv:2007.11150), r²SCAN put the d states of Zn and Cd 1.6 to 3.2 eV too high.", "Energies are from the Fermi level, and states are counted down to −12 eV, or −17 for Y 4d, Hf 5d and Zn 3d. A shell may have gaps between its marks, so its centre is a mean and needn't be a level. Weight in a distant band can pull a mark far out, and the centre too.", "Densities of states are of both spins, and are converged to about 5%, except beside narrow peaks and in dips. Those at the Fermi level are averaged over about 0.1 eV, so beside a steep edge they take in its tail.", "The rest of the states lies in shells that aren't named, such as most elements' outer s, or in no orbital, as between the atoms. Most metals' empty p shells aren't projected on, so their neighbours' counts and shares take in part of that weight.", "The d shell of Y is wide enough to take in part of the neighbours' states, so its weight in the filled states and at the Fermi level can be too high.", "These states are calculated without spin–orbit coupling, which would split Hf 5d.", "The remaining notes are on the crystal's structure and ground state.", "r²SCAN puts the magnetic metals Cr, Fe and Co too low in energy beside many of their compounds, so one that has been made can seem unstable, most of all where that element is among its competing phases.", "r²SCAN can give a metal moments that are too large, or that the real one lacks, and can choose the wrong order."], "values": {"filled_shells": {"Y 4d": {"electrons_per_atom": 2.5, "centre_eV": -2.39, "lower_mark_eV": -5.0, "upper_mark_eV": -0.6}, "Hf 5d": {"electrons_per_atom": 3.1, "centre_eV": -2.09, "lower_mark_eV": -4.5, "upper_mark_eV": -0.5}, "Co 3d": {"electrons_per_atom": 7.9, "centre_eV": -1.95, "lower_mark_eV": -3.2, "upper_mark_eV": -0.9}, "Zn 3d": {"electrons_per_atom": 9.9, "centre_eV": -7.32, "lower_mark_eV": -7.4, "upper_mark_eV": -7.2}}, "states_at_the_fermi_level_per_eV_per_atom": 0.54, "mean_states_per_eV_per_atom_in_ranges_from_the_fermi_level": {"−1.5 to 0 eV": 1.06, "−0.3 to 0 eV": 0.45, "0 to 0.3 eV": 0.63, "0 to 1.5 eV": 0.84}, "shares_at_the_fermi_level_percent": {"Co 3d": 30, "Hf 5d": 27, "Y 4d": 18, "the rest": 25}, "states_at_the_fermi_level_per_eV_per_atom_of_its_element": {"Y 4d": 0.49, "Hf 5d": 0.71, "Co 3d": 0.4, "Zn 3d": 0.012}}, "structure": {"cell": {"a": 4.126, "b": 5.275, "c": 7.694}, "sites": [["Y", "2a", 0, 0, 0], ["Hf", "2a", 0, 0, 0.42], ["Co", "4d", 0, 0.2873, 0.7109], ["Zn", "2b", 0, 0.5, 0.2036]], "relaxed_in": "r²SCAN", "starting_structure": "a calculated one from the Open Quantum Materials Database"}, "ground_state": {"method": "r²SCAN", "program": "our DFT code", "energy_above_hull_meV_per_atom": 158, "magnetic_order": "antiferromagnetic"}, "notes_on_the_results": {"notes": ["Within 1.5 eV of the Fermi level the density of states, per eV and atom and averaged over about 0.1 eV, is highest (1.99) at −1.35 eV. Within 1.5 eV of the Fermi level it is lowest (0.44) at −0.15 eV."]}, "run_times": {"this_property": ["Our DFT code, r²SCAN single point with density of states (10 atoms, 315 k-points, 1,872-point k-mesh for the density of states, spin-polarised): 67 s on 16 vCPUs (AMD EPYC)."]}}